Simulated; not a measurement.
{"formula": "CaIn2O4", "space_group": "Fd-3m", "property": "point defect", "of": {"defect": "La on Ca's site"}, "method": {"name": "HSE06 supercell at one k-point, with the atoms held where r²SCAN left them after a search in PBEsol, and corrected for its size", "program": "VASP 6.6.1, with our DFT code for the band gap and the permittivities, and pydefect 0.10.1 for the correction", "known_error": "Twenty donors' levels were 0.13 eV from measured ones on average, but the eight deeper than 0.1 eV were 0.3 off and the worst 1.2."}, "notes": ["Charges from +1 to −1 were calculated, in a supercell of 84 atoms whose images lie 11.4 Å apart. There, at one mean-value k-point, away from Γ, VASP relaxed nine defect structures with PBEsol, and then, with r²SCAN, the best at each charge that the defect held. A relaxation stops, often at its first step in the second functional, once it is predicted to gain under 4 meV more in the first or 8 meV in the second, and that gain is counted. One that runs out of steps may have up to 50 meV left. The size correction (after Kumagai and Oba) uses a static permittivity of 9.3.", "Only the nearest neighbours are listed, so longer bonds may be left out.", "The remaining notes are on the crystal's structure and ground state.", "The gap in r²SCAN is typically 20 to 30% too narrow, by our tests."], "caution": "Some of these results are doubtful; see the notes after them.", "values": {"host_band_gap_eV": 3.56, "stable_charges": [1, 0], "further_charges_may_be_stable": true, "transition_levels": [{"charges": "+1/0", "above_valence_band_eV": 3.51, "below_conduction_band_eV": 0.05, "kind": "shallow donor"}]}, "structure": {"origin_choice": 2, "cell": {"a": 9.28}, "sites": [["Ca", "8a", 0.125, 0.125, 0.125], ["In", "16d", 0.5, 0.5, 0.5], ["O", "32e", 0.264, 0.264, 0.264]], "relaxed_in": "r²SCAN", "starting_structure": "a calculated one from the Materials Project"}, "ground_state": {"method": "r²SCAN", "program": "our DFT code", "energy_above_hull_meV_per_atom": 16, "magnetic_order": "none"}, "notes_on_the_results": {"notes": ["VASP then ran HSE06 on two of the defect's structures and on the perfect cell, with the atoms held. Those are the states that were stable in r²SCAN or might become so, with any other spin that lay lowest in PBEsol but that neither of the two could hold, and the hybrid hasn't tested any other charge. The valence-band top is the perfect cell's highest level, moved by r²SCAN's step from its k-point to the true top, and the gap of 3.6 eV is HSE06's by our DFT code.", "As the Fermi level rises through the gap, the defect's charge goes from +1 to 0. (+1/0) is shallow: no deeper state of its electron was found, and a hydrogen-like model with a calculated band mass of 0.32 free-electron masses binds it by roughly 0.05 eV. No negative state was found to be stable in the gap.", "Counting from the valence-band top, the study from r²SCAN's energies, in the same gap, has (+1/0) shallow, about 0.05 eV from the conduction-band bottom by a hydrogen-like model.", "At a charge of +1, it has 4 O at 2.27 Å, where Ca had 4 O at 2.23 Å.", "In HSE06 some of the charge is in a band at a charge of 0, so that state is left out.", "Where La has a partly filled d or f shell, its levels are less sure, since its structures and spins come from semilocal functionals, and a hybrid too can misplace such a shell. At a charge of −1 the extra electrons spread widely from each of the search's usual starting structures that settled in PBEsol, whose conduction band lies too low. So three distorted starting structures were relaxed again at a k-point where that band lies 0.86 eV higher. None gave a settled structure with those electrons localised in the gap. A DX centre isn't ruled out.", "These further numbers aren't settled. A state at a charge of 0 isn't counted, since some of the charge is in a band. If it is counted, then by HSE06's own states, at +1 and 0, (+1/0) lies 0.42 eV inside the conduction band. The energy of so spread an electron depends on the cell. At its one k-point, the perfect crystal's lowest empty level lies 0.72 eV above the conduction-band bottom, and the electron gains up to 0.11 eV by exchange with itself.", "A shallow level's depth isn't the hybrid's own, since the model takes its mass and permittivity from the study in r²SCAN. HSE06 often makes so wide a gap too narrow, by a few tenths of an eV or, in the widest, by over 2 eV, so levels may lie further from one edge or both than is given, and one just inside the true gap may be missed.", "The remaining notes are on the crystal's structure and ground state.", "The crystal lies 16 meV per atom above another structure of this formula, one built by analogy with a form of SrIn₂O₄, in space group Pnma."]}, "run_times": {"this_property": ["Our DFT code, r²SCAN single point (14 atoms, 4×4×4 k-mesh): 6 s on 4 vCPUs (Intel Xeon).", "Our DFT code, HSE06 single point with band energies (14 atoms, 4×4×4 k-mesh, bands at 1 k-point): 21 s on 16 vCPUs (Intel Xeon).", "Our DFT code, r²SCAN single point with band energies (14 atoms, 5×5×5 k-mesh, bands at 4 k-points): 4 s on 4 vCPUs (Intel Xeon 6975P-C).", "Our DFT code, r²SCAN DFPT Γ-point phonons, permittivity and Born charges with their ground state (14 atoms, 4×4×4 k-mesh, further k-points of its own for the field's response): 55 s on 4 vCPUs (Intel Xeon 6975P-C).", "pydefect, finite-size charge corrections, 9 runs: 2 to 4 s each on 4 vCPUs (AMD EPYC), summing to 26 s.", "Its runs, timed or not, include those on the perfect crystal, and the semilocal search for the defect's structures."]}}